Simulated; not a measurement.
{"formula": "Tl2Ti2O5", "space_group": "C2/m", "property": "orbital make-up of the electronic states", "method": {"name": "r²SCAN, with Löwdin's projections of the states", "program": "our DFT code", "known_error": "In our tests on 61 crystals, our DFT code and VASP agreed within 0.05 eV on a centre and 1 point on a share nine times in ten, but another choice of orbitals often changes a share by 10 to 60% of itself, and typically moves a centre by 0.1 eV, or by 0.3 for an early metal's d and 0.7 for a metal's p."}, "notes": ["Our DFT code projects the states on free atoms' orbitals, made orthogonal by Löwdin's method, and our own script averages over energy, so counts and shares are approximate.", "A shell's centre is the mean energy of the middle 80% of its filled states, over all its element's atoms, and its marks are the means around their 10% and 90% points. Its count includes its share of the bonds, so a formally empty shell has one too.", "What a shell has below the lowest energy that is counted, as in the 2s bands of N, O and F, is left out, so its count can be short.", "Energies are from the valence-band top, and states are counted down to −12 eV, or −17 for Tl 6s. A shell may have gaps between its marks, so its centre is a mean and needn't be a level. Weight in a distant band can pull a mark far out, and the centre too.", "The shares of the highest filled and the lowest empty state are means over any states that are degenerate with them. Those within 0.3 eV can differ, since a flatter band nearby can outweigh that state.", "The rest of the states lies in shells that aren't named, such as most elements' outer s, or in no orbital, as between the atoms. Most metals' empty p shells aren't projected on, so their neighbours' counts and shares take in part of that weight.", "These states are calculated without spin–orbit coupling, which would split Tl 6p.", "The remaining notes are on the crystal's structure and ground state.", "The gap in r²SCAN is typically 20 to 30% too narrow, by our tests.", "With spin–orbit coupling a gap in r²SCAN is usually too narrow, so it needn't be nearer the real one than the gap without."], "structure": {"cell": {"a": 11.289, "b": 3.798, "c": 6.848, "beta": 96.51}, "sites": [["Tl", "4i", 0.3856, 0, 0.6225], ["Ti", "4i", 0.1493, 0, 0.9089], ["O", "2a", 0, 0, 0], ["O", "4i", 0.1448, 0, 0.653], ["O", "4i", 0.3187, 0, 0.0282]], "relaxed_in": "r²SCAN", "starting_structure": "a calculated one, made by putting other elements into a structure from the Materials Project or the Crystallography Open Database and relaxing it with the learned potential PET-OMat"}, "values": {"filled_shells": {"Tl 6s": {"electrons_per_atom": 1.8, "centre_eV": -3.1, "lower_mark_eV": -5.3, "upper_mark_eV": -0.3}, "Tl 6p": {"electrons_per_atom": 0.7, "centre_eV": -2.93, "lower_mark_eV": -5.0, "upper_mark_eV": -0.9}, "Ti 3d": {"electrons_per_atom": 2.0, "centre_eV": -3.04, "lower_mark_eV": -4.6, "upper_mark_eV": -1.3}, "O 2p": {"electrons_per_atom": 4.9, "centre_eV": -2.31, "lower_mark_eV": -4.3, "upper_mark_eV": -0.7}}, "shares_within_0.3_eV_of_the_valence_band_top_percent": {"O 2p": 60, "Tl 6s": 31, "Ti 3d": 4, "Tl 6p": 3, "the rest": 2}, "shares_within_0.3_eV_of_the_conduction_band_bottom_percent": {"Tl 6p": 58, "Ti 3d": 24, "O 2p": 3, "Tl 6s": 1, "the rest": 14}, "shares_of_the_highest_filled_state_percent": {"O 2p": 64, "Tl 6s": 29, "Ti 3d": 4, "Tl 6p": 2, "the rest": 1}, "shares_of_the_lowest_empty_state_percent": {"Tl 6p": 60, "Ti 3d": 22, "O 2p": 2, "the rest": 15}}, "ground_state": {"method": "r²SCAN", "program": "our DFT code", "energy_above_hull_meV_per_atom": 38, "magnetic_order": "none"}, "run_times": {"this_property": ["Our DFT code, r²SCAN single point with density of states (9 atoms, 196 k-points, 2,048-point k-mesh for the density of states): 46 s on 16 vCPUs (Intel Xeon)."]}}